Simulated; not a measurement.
{"formula": "Sr2MgMoO6", "space_group": "C2/m", "property": "spin–orbit splittings at the band edges", "method": {"name": "r²SCAN with spin–orbit coupling", "program": "dft", "known_error": "In our tests on 11 semiconductors with no atom heavier than tellurium, r²SCAN's split-off energies were typically 5% under the measured ones (in Carrier and Wei, arXiv:cond-mat/0403409), while its gaps are usually too narrow, and its spin splittings have had only one test against measurement (Sakano et al., arXiv:1205.3005)."}, "notes": ["The bands, and so the gap, were made self-consistent with spin–orbit coupling, with no atom moved.", "The crystal has an inversion, which with time reversal keeps every level twofold, so no band's spins are split.", "Coordinates of k are in the reciprocal axes of the conventional cell.", "The remaining notes are on the crystal's structure and ground state.", "A measured crystal that otherwise matches it is reported with a distortion to a lower symmetry, which the calculated one lacks.", "The gap in r²SCAN is typically 20 to 30% too narrow, by our tests."], "values": {"r²SCAN_gap_without_the_coupling_eV": 2.56, "r²SCAN_gap_with_the_coupling_eV": 2.56, "valence_top_at": "near k = (0.5, 0, 0)", "conduction_bottom_at": "zone-boundary point k = (1, 0, 0)", "valence_spin_splitting_meV": 0, "valence_spin_splitting_coefficient_α_eV_Å": 0, "conduction_spin_splitting_meV": 0, "conduction_spin_splitting_coefficient_α_eV_Å": 0}, "measured": ["Measured on Sr2MgMoO6 (I4/m): band gap 2.7 eV (powder, diffuse reflectance)."], "structure": {"cell": {"a": 9.658, "b": 5.576, "c": 5.609, "beta": 125.44}, "sites": [["Sr", "4i", 0.2502, 0, 0.7479], ["Mg", "2a", 0, 0, 0], ["Mo", "2d", 0, 0.5, 0.5], ["O", "4i", 0.2593, 0, 0.2112], ["O", "8j", 0.025, 0.2582, 0.2849]], "relaxed_in": "r²SCAN", "starting_structure": "a calculated one from the Alexandria database"}, "ground_state": {"method": "r²SCAN", "program": "dft", "energy_above_hull_meV_per_atom": 0, "magnetic_order": "none"}, "notes_on_the_results": {"notes": ["Without the coupling, neither edge is a threefold level that lies clear of the other bands, so no split-off energy is given."]}, "run_times": {"this_property": ["r²SCAN+SOC single point with band energies (10 atoms, 4×4×4 k-mesh, with a search for the band edges over many further k-points): 7 s on 16 vCPUs (AMD EPYC)."]}}